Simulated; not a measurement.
{"formula": "Li2GeBr4", "space_group": "Fdd2", "property": "orbital make-up of the electronic states", "method": {"name": "r²SCAN+rVV10, with Löwdin's projections of the states", "program": "our DFT code", "known_error": "In our tests on 61 crystals, our DFT code and VASP agreed within 0.05 eV on a centre and 1 point on a share nine times in ten, but another choice of orbitals often changes a share by 10 to 60% of itself, and typically moves a centre by 0.1 eV, or by 0.3 for an early metal's d and 0.7 for a metal's p."}, "notes": ["Our DFT code projects the states on free atoms' orbitals, made orthogonal by Löwdin's method, and our own script averages over energy, so counts and shares are approximate.", "A shell's centre is the mean energy of the middle 80% of its filled states, over all its element's atoms, and its marks are the means around their 10% and 90% points. Its count includes its share of the bonds, so a formally empty shell has one too.", "Energies are from the valence-band top, and states are counted down to −17 eV. A shell may have gaps between its marks, so its centre is a mean and needn't be a level. Weight in a distant band can pull a mark far out, and the centre too.", "The shares of the highest filled and the lowest empty state are means over any states that are degenerate with them. Those within 0.3 eV can differ, since a flatter band nearby can outweigh that state.", "The rest of the states lies in shells that aren't named, such as most elements' outer s, or in no orbital, as between the atoms. Most metals' empty p shells aren't projected on, so their neighbours' counts and shares take in part of that weight.", "These states are calculated without spin–orbit coupling, which would split Br 4p.", "The remaining notes are on the crystal's structure and ground state.", "The gap of a halide in r²SCAN+rVV10 is typically 25 to 35% too narrow, by our tests."], "values": {"filled_shells": {"Ge 4s": {"electrons_per_atom": 1.9, "centre_eV": -6.26, "lower_mark_eV": -9.1, "upper_mark_eV": -0.4}, "Ge 4p": {"electrons_per_atom": 1.7, "centre_eV": null, "lower_mark_eV": null, "upper_mark_eV": -2.3}, "Br 4p": {"electrons_per_atom": 5.5, "centre_eV": -2.49, "lower_mark_eV": -4.0, "upper_mark_eV": -1.3}}, "shares_within_0.3_eV_of_the_valence_band_top_percent": {"Br 4p": 69, "Ge 4s": 28, "Ge 4p": 1, "the rest": 2}, "shares_within_0.3_eV_of_the_conduction_band_bottom_percent": {"Ge 4p": 71, "Br 4p": 16, "Ge 4s": 1, "the rest": 12}, "shares_of_the_highest_filled_state_percent": {"Br 4p": 70, "Ge 4s": 28, "the rest": 2}, "shares_of_the_lowest_empty_state_percent": {"Ge 4p": 73, "Br 4p": 13, "the rest": 13}}, "structure": {"cell": {"a": 13.018, "b": 14.02, "c": 7.661}, "sites": [["Li", "16b", 0.0245, 0.2308, 0], ["Ge", "8a", 0, 0, 0.2359], ["Br", "16b", 0.1141, 0.3321, 0.7535], ["Br", "16b", 0.1179, 0.3259, 0.2583]], "relaxed_in": "r²SCAN+rVV10", "starting_structure": "a calculated one from the Alexandria database"}, "ground_state": {"method": "r²SCAN+rVV10", "program": "our DFT code", "energy_above_hull_meV_per_atom": 26, "magnetic_order": "none"}, "notes_on_the_results": {"notes": ["Part of Ge 4p lies far down, among the s bands, which pull its lower mark down to −14.0 eV, and can pull its centre too, which comes out at −4.59 eV, so neither is given as a value."]}, "run_times": {"this_property": ["Our DFT code, r²SCAN+rVV10 single point with density of states (14 atoms, 5×5×5 k-mesh, 10×10×10 k-mesh for the density of states): 57 s on 16 vCPUs (Intel Xeon)."]}}